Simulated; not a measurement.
{"formula": "Ni2AuGe4", "space_group": "R-3m", "property": "Mössbauer parameters", "of": {"nucleus": "197Au"}, "method": {"name": "r²SCAN", "program": "dft", "known_error": "Those of linear gold(I) were 11 to 38% too small, and those of square-planar gold(III) up to 1.9 mm/s off, most of all where the measured one is near zero."}, "notes": ["Spin–orbit coupling is left out, which can move the gradients at and beside Au. In our tests it moved some heavy elements' by next to nothing, and Bi's in Bi₂Se₃ by over half.", "The line was fitted to shifts from −1.47 to +2.45 mm/s, so one outside that range may be further off."], "values": {"sites": {"Au": {"isomer_shift_mm_per_s": null, "quadrupole_splitting_mm_per_s": -2.62, "Vzz_1e21_V_per_m2": -24.7, "asymmetry": 0, "Vzz_axis": "along c (towards a neighbouring Ni)"}}}, "structure": {"cell": {"a": 3.897, "c": 25.288}, "sites": [["Ni", "6c", 0, 0, 0.1025], ["Au", "3a", 0, 0, 0], ["Ge", "6c", 0, 0, 0.1984], ["Ge", "6c", 0, 0, 0.395]], "relaxed_in": "r²SCAN", "starting_structure": "a calculated one from the Alexandria database"}, "ground_state": {"method": "r²SCAN", "program": "dft", "energy_above_hull_meV_per_atom": 26, "magnetic_order": "none"}, "notes_on_the_results": {"notes": ["The parameters are for atoms at rest. Velocities are for the γ ray of 77.3 keV. The splitting has the sign of eQVzz, for the ground level's tabulated quadrupole moment Q of +547 mb (Stone, IAEA, INDC(NDS)-0833, 2021).", "At Au the isomer shift comes out as +2.91 mm/s.", "By Löwdin's projections in the DFT code, Au's d orbitals hold 9.56 electrons, and dxy + dx²−y² − (dxz + dyz)/2 − dz² is +0.03, with z along the axis of Vzz. These counts move charge from anions to cations, so they compare only between sites with like neighbours, and to about 0.03 electron. A positive imbalance makes Vzz more positive, but uneven p orbitals, which aren't counted, often outweigh it.", "The isomer shift is against a source in Pt, from the density at the nucleus by a straight line that is fitted to the measured shifts of 12 sites. It misses those by nearly a fifth of their range, so the shift isn't given as a value."]}, "run_times": {"this_property": ["r²SCAN single point with electric field gradients (7 atoms, 4,624 k-points): 2.2 min on 4 vCPUs (Intel Xeon).", "r²SCAN single point with electric field gradients on a coarser k-mesh as a check (7 atoms, 2,048 k-points): 30 s on 4 vCPUs (Intel Xeon).", "r²SCAN single point (7 atoms, 800 k-points): 21 s on 4 vCPUs (AMD EPYC).", "Together these used 12 vCPU-minutes."]}}